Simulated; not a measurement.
{"formula": "Hf4ZnAl", "space_group": "C2/m", "property": "optical response and colour of a metal", "method": {"name": "r²SCAN", "program": "dft", "known_error": "In our tests on 21 metals, its reflectance near 633 nm missed the measured one by 4 percentage points in the median, but by 19 to 28 in copper, TiN and AuAl₂, and in an earlier test by 38 in VN."}, "notes": ["The spectrum is that of independent particles, without local fields or spin–orbit coupling. The free electrons' damping isn't calculated, but taken as 0.1 eV. The transitions between bands are smeared by 0.1 eV, and their lifetimes, which would smooth peaks and dips, are left out.", "A reflectance is a flat surface's at normal incidence, and the colour is that of its mirror reflection in daylight. They and ε are means over polarisations. The film is free-standing and has that mean ε, and the sunlight is AM1.5G. The sphere is far smaller than the wavelength, and a value for a range is a mean over photon energy.", "The lowest plasmon is taken as the first energy at which ε₁ rises through zero with an ε₂ under 2, or under 5 if that zero is sharp. The strongest peak of energy loss can lie far higher. Over 8 eV ε₁ often grazes zero, so the plasmon can be many eV wide, and another zero could have counted. Its energy hasn't been tested against measurement."], "values": {"unscreened_plasma_energy_of_free_electrons_eV": 3.96, "least_unscreened_plasma_energy_over_polarisations_eV": 2.66, "polarisation_of_plasmon_and_onset": "in the direction in which the crystal conducts best", "lowest_plasmon_eV": 16.46, "interband_onset_eV": null, "reflectance_percent": {"450 nm": 58, "550 nm": 55, "633 nm": 55, "650 nm": 55}, "permittivity_at_633_nm": {"ε1": 7.1, "ε2": 26}, "interband_ε2": {"0.5 eV": 24, "0.75 eV": 19, "1 eV": 24, "1.25 eV": 27, "1.5 eV": 21, "2 eV": 25, "3 eV": 17, "5 eV": 7.9}, "colour_CIELAB": {"L*": 79, "a*": 0, "b*": -2, "C*": 2}, "sunlight_absorbed_by_an_opaque_piece_percent": 45, "daylight_through_a_10_nm_film_percent": 17, "width_of_hyperbolic_range_eV": 0.0, "absorption_of_a_small_sphere_in_water_um2_per_um3": {"400 to 700 nm": 11, "700 to 1350 nm": 4.4}, "mean_interband_ε2_from_800_to_2500_nm": 23}, "structure": {"cell": {"a": 11.437, "b": 3.292, "c": 6.616, "beta": 106.78}, "sites": [["Hf", "4i", 0.3381, 0, 0.6752], ["Hf", "4i", 0.3423, 0, 0.1644], ["Zn", "2a", 0, 0, 0], ["Al", "2c", 0, 0, 0.5]], "relaxed_in": "r²SCAN", "starting_structure": "a calculated one from the Alexandria database"}, "ground_state": {"method": "r²SCAN", "program": "dft", "energy_above_hull_meV_per_atom": 31, "magnetic_order": "none"}, "notes_on_the_results": {"notes": ["The free electrons' plasma energy is 3.96 eV (4.6 along b, 4.3 at 3° from c and 2.7 nearly perpendicular to the bc plane). The plasmon is given for light polarised in the direction in which the crystal conducts best. That polarisation's ε₁ first rises through zero at 0.80 eV, but with an ε₂ of 25 that is too damped to count as a plasmon. The lowest zero that is sharp, or has little loss, is the plasmon at 16.46 eV.", "Up to 8 eV, the mean ε₂ of the transitions between bands has local peaks of 29 at 1.2 eV and 26 at 1.9 eV. For light polarised in the direction in which the crystal conducts best, the ε₂ of the transitions between bands is already over 1 at 0.3 eV, the lowest energy that is looked at, so no onset is given. A clear window, in which it stays under 1 just above the plasmon, is looked for only where the plasmon lies under 5 eV.", "At 633 nm, depending on the polarisation, the reflectance runs from 53 to 57%, a contrast of 4 points.", "The absorption of a small sphere of it in water has no strong, clear peak between 0.5 and 5 eV, but rises to 60 μm² per μm³ by 5 eV. The sphere's plasmon needs ε₁ near −3.5 and a small ε₂.", "From 2.67 eV to 3.08 eV, ε₁ is negative for one polarisation and positive for another, and that is the widest of several such stretches. But to count as hyperbolic it has to be larger in size than ε₂ in both, and no such range is 0.05 eV wide. Within that stretch it comes nearest at 2.76 eV, where ε is −6.2 + 24i along b and 0.35 + 19i nearly perpendicular to the bc plane."]}, "run_times": {"this_property": ["r²SCAN single point with independent-particle optics (6 atoms, 540 k-points, 270-point k-mesh for the optics, 116 bands, k·p interpolation between the k-points): 1.9 min on 4 vCPUs (AMD EPYC)."]}}